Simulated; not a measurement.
{"material": "CuAu(101) on ZnF₂(110) (rutile structure)", "family": "metal films on oxides and halides", "design": {"metal": "CuAu(101)", "substrate": "ZnF2(110)"}, "interface": "CuAu(101) on ZnF₂(110) (rutile structure)", "metal_structure": "L1₀", "model": "A clean film on a clean face, at 0 K. It is strained to a common cell with at least six of its atoms to a layer, and never to a smaller one or a multiple of that, even where the two lattices match, so it usually meets the face at many different sites. The work of adhesion is the work to part them, or twice the metal's surface energy if that is less. The contact angle follows from it by the Young–Dupré equation.", "method": "r²SCAN+rVV10 with PAW at 450 eV, in the DFT code. The learned potential PET-MAD searched for the face's reconstruction and the film's placing, and DFT relaxed the lowest that it found, with the ceramic's lower half held and the film's outer layers rigid. There is no dipole correction. Each material's crystal and surface energy, and an insulator's band edges, were calculated once beforehand, and aren't among this design's timed runs.", "check_against_measurements": {"summary": "The work of adhesion was compared with published wetting, mostly read at second hand (Harding 1970, Ogino 1973, Li 1992, Gladkikh 2015, and others). Nearly all is of liquid drops, whose works were divided by 0.78, the median ratio of the liquids' measured tensions to the calculated surface energies. On 46 pairs, changes were 0.73 J/m² off, against 0.84 for predicting none, but changes of substrate alone were no better than predicting none, and Fe, Co and Ni on silica came out about 1 J/m² too low. So the least change is supported only for a change of metal. A single contact angle, fitted to all pairs, does better, at 0.60. Pairs that reacted in the laboratory were left out, though some are allowed here, such as Ti on MgO. The angle was not scored, and the height and the barrier are unchecked. Three pairs that were found later, on Y₂O₃ and BaTiO₃, were missed by 0.4 to 0.6 J/m², and leave those figures nearly as they are. Only 16 of the listed crystals were compared, so the rest are unchecked, as are films of Sb, Bi and compounds.", "properties": {"work of adhesion": {"bar": "missed, with an error in a change of 0.73 J/m² where at most 0.45 was allowed, and 73% of signs right where 80% were needed", "least_change_taken_as_resolved": "0.8 J/m²"}}, "failed": {"a work of adhesion's change between two substrates": "an error in a change of 0.68 J/m², against a bar of 0.45 and 0.60 for predicting no change"}}, "warnings": ["The film is perfectly ordered, and none of its elements is let gather at a face. Its contact angle is only formal."], "work_of_adhesion_J_per_m2": 0.64, "work_to_part_J_per_m2": 0.64, "work_to_part_before_sides_relax_J_per_m2": 0.89, "work_to_part_by_PET_MAD_J_per_m2": 0.38, "contact_angle_degrees": 123, "metal_surface_energy_J_per_m2": 1.41, "ceramic_surface_energy_mean_of_both_faces_J_per_m2": 0.74, "first_layer_above_highest_ceramic_atom_angstrom": 2.04, "first_layer_to_nearest_ceramic_atom": {"Au–F": {"least_angstrom": 2.65, "mean_angstrom": 3.01}, "Au–Zn": {"least_angstrom": 2.76, "mean_angstrom": 3.38}, "Cu–F": {"least_angstrom": 2.07, "mean_angstrom": 2.72}, "Cu–Zn": {"least_angstrom": 3.56, "mean_angstrom": 3.6}}, "in_the_top_angstrom_of_a_cell_of_the_bare_face": "1 F", "area_angstrom2": 62.0, "film_principal_strains": [0.0067, -0.0464], "angle_as_laid_between_film_shortest_in_plane_bond_and_face_shortest_repeat_degrees": 31.2, "k_mesh": [4, 3, 1], "electron_barrier_with_HSE06_edges_eV": 1.44, "ceramic_HSE06_gap_on_its_mesh_eV": 6.19, "barrier_range_over_the_middle_atoms_eV": 1.0, "barrier_definition": "The bulk's HSE06 conduction edge, lined up on the electrostatic potential at the slab's middle atoms, less the slab's r²SCAN+rVV10 Fermi level. The range is the span of those atoms' line-ups. That span is between single sites of a thin, relaxed slab, and isn't the mean's error. In 173 test designs the innermost atoms alone moved the mean by at most about 0.25 eV.", "bulk_HSE06_and_r2SCAN_edges_seconds_on_16_CPUs": 20, "crystals": ["ZnF₂ is indexed in P42/mnm, with a = 4.683 Å, c = 3.118 Å, as DFT relaxed it. It started from the Crystallography Open Database's entry 2103615, which PET-MAD relaxed first.", "CuAu is indexed in P4/mmm, with a = 2.845 Å, c = 3.533 Å, as DFT relaxed it. It started from the Crystallography Open Database's entry 9004223, which PET-MAD relaxed first."], "structure_relaxed_by_PET_MAD": {"cell_angstrom": [[-6.623, 3.118, 0.0], [-6.623, -6.237, 0.0], [0.0, 0.0, 29.162]], "elements": ["F", "F", "F", "F", "F", "F", "F", "F", "F", "Zn", "Zn", "Zn", "Zn", "Zn", "Zn", "F", "F", "F", "F", "F", "F", "F", "F", "F", "F", "F", "F", "Zn", "Zn", "Zn", "Zn", "Zn", "Zn", "F", "F", "F", "F", "F", "F", "F", "F", "F", "F", "F", "F", "Zn", "Zn", "Zn", "Zn", "Zn", "Zn", "F", "F", "F", "Cu", "Cu", "Cu", "Cu", "Cu", "Au", "Au", "Au", "Au", "Au", "Cu", "Cu", "Cu", "Cu", "Cu", "Au", "Au", "Au", "Au", "Au", "Cu", "Cu", "Cu", "Cu", "Cu", "Au", "Au", "Au", "Au", "Au", "Cu", "Cu", "Cu", "Cu", "Cu", "Au", "Au", "Au", "Au", "Au"], "positions_angstrom": [[-9.934, -3.122, 5.5], [-3.312, -0.003, 5.5], [-9.934, -0.003, 5.5], [-5.395, -4.679, 6.632], [-5.395, 1.558, 6.632], [-5.395, -1.56, 6.632], [-7.851, -1.56, 6.632], [-7.851, -4.679, 6.632], [-7.851, 1.558, 6.632], [-6.623, -3.12, 6.827], [-6.623, 3.117, 6.827], [-6.623, -0.001, 6.827], [-9.934, -1.562, 6.641], [-3.312, 1.556, 6.641], [-3.312, -1.562, 6.641], [-9.934, -3.12, 8.071], [-3.311, -0.001, 8.071], [-9.934, -0.001, 8.071], [-6.623, -3.119, 8.789], [-0.0, -0.0, 8.789], [-6.623, -0.0, 8.789], [-8.628, -1.559, 10.085], [-8.628, -4.678, 10.085], [-2.005, -1.559, 10.085], [-11.24, -1.559, 10.085], [-4.617, 1.559, 10.085], [-4.617, -1.559, 10.085], [-9.934, -3.118, 10.085], [-3.311, 0.0, 10.085], [-3.311, -3.118, 10.085], [-6.623, -1.559, 10.085], [-6.623, -4.678, 10.085], [-6.623, 1.559, 10.085], [-6.624, -3.11, 11.436], [-6.63, 3.12, 11.472], [-6.636, -0.006, 11.434], [-9.918, -3.098, 12.138], [-3.329, 0.003, 12.142], [-3.307, -3.111, 12.108], [-5.383, -4.653, 13.567], [-5.368, 1.539, 13.544], [-5.369, -1.533, 13.599], [-7.89, -1.565, 13.623], [-7.898, -4.636, 13.557], [-7.881, 1.559, 13.58], [-6.623, -3.1, 13.398], [-0.009, 0.012, 13.477], [-6.64, 0.004, 13.394], [-9.952, -1.546, 13.434], [-3.322, 1.576, 13.426], [-3.309, -1.541, 13.431], [-10.101, -3.127, 14.723], [-3.191, 0.05, 14.732], [-3.321, -3.099, 14.638], [-8.008, 1.028, 16.973], [-12.004, -0.884, 16.962], [-9.338, 3.461, 16.799], [-13.324, 1.633, 16.956], [-17.289, -0.213, 16.796], [-13.313, -3.048, 16.611], [-10.73, 1.307, 17.01], [-14.594, -0.568, 16.832], [-12.051, 3.823, 16.819], [-9.315, -1.167, 17.021], [-6.156, 1.916, 19.091], [-10.117, 0.026, 19.221], [-14.06, -1.873, 19.091], [-11.462, 2.547, 19.172], [-15.385, 0.621, 19.173], [-8.8, 2.232, 19.181], [-12.762, 0.321, 19.23], [-16.729, -1.537, 19.088], [-14.088, 2.841, 19.235], [-11.421, -2.19, 19.173], [-8.278, 0.881, 21.446], [-12.252, -0.99, 21.446], [-9.603, 3.376, 21.446], [-13.576, 1.505, 21.446], [-17.55, -0.366, 21.446], [-6.954, 3.064, 21.446], [-10.928, 1.193, 21.446], [-14.901, -0.678, 21.446], [-12.252, 3.688, 21.446], [-9.603, -1.302, 21.446], [-6.715, 1.617, 23.662], [-10.689, -0.254, 23.662], [-14.662, -2.125, 23.662], [-12.013, 2.241, 23.662], [-15.987, 0.37, 23.662], [-9.364, 1.929, 23.662], [-13.338, 0.058, 23.662], [-10.689, 4.424, 23.662], [-14.662, 2.553, 23.662], [-12.013, -2.437, 23.662]]}, "structure_relaxed_by_DFT": {"cell_angstrom": [[-6.623, 3.118, 0.0], [-6.623, -6.237, 0.0], [0.0, 0.0, 29.162]], "elements": ["F", "F", "F", "F", "F", "F", "F", "F", "F", "Zn", "Zn", "Zn", "Zn", "Zn", "Zn", "F", "F", "F", "F", "F", "F", "F", "F", "F", "F", "F", "F", "Zn", "Zn", "Zn", "Zn", "Zn", "Zn", "F", "F", "F", "F", "F", "F", "F", "F", "F", "F", "F", "F", "Zn", "Zn", "Zn", "Zn", "Zn", "Zn", "F", "F", "F", "Cu", "Cu", "Cu", "Cu", "Cu", "Au", "Au", "Au", "Au", "Au", "Cu", "Cu", "Cu", "Cu", "Cu", "Au", "Au", "Au", "Au", "Au", "Cu", "Cu", "Cu", "Cu", "Cu", "Au", "Au", "Au", "Au", "Au", "Cu", "Cu", "Cu", "Cu", "Cu", "Au", "Au", "Au", "Au", "Au"], "positions_angstrom": [[-9.934, -3.122, 5.5], [-3.312, -0.003, 5.5], [-9.934, -0.003, 5.5], [-5.395, -4.679, 6.632], [-5.395, 1.558, 6.632], [-5.395, -1.56, 6.632], [-7.851, -1.56, 6.632], [-7.851, -4.679, 6.632], [-7.851, 1.558, 6.632], [-6.623, -3.12, 6.827], [-6.623, 3.117, 6.827], [-6.623, -0.001, 6.827], [-9.934, -1.562, 6.641], [-3.312, 1.556, 6.641], [-3.312, -1.562, 6.641], [-9.934, -3.12, 8.071], [-3.311, -0.001, 8.071], [-9.934, -0.001, 8.071], [-6.623, -3.119, 8.789], [-0.0, -0.0, 8.789], [-6.623, -0.0, 8.789], [-8.628, -1.559, 10.085], [-8.628, -4.678, 10.085], [-2.005, -1.559, 10.085], [-11.24, -1.559, 10.085], [-4.617, 1.559, 10.085], [-4.617, -1.559, 10.085], [-9.934, -3.118, 10.085], [-3.311, 0.0, 10.085], [-3.311, -3.118, 10.085], [-6.623, -1.559, 10.085], [-6.623, -4.678, 10.085], [-6.623, 1.559, 10.085], [-6.617, -3.102, 11.405], [-6.624, 3.119, 11.428], [-6.634, -0.017, 11.401], [-9.906, -3.091, 12.074], [-3.348, -0.024, 12.074], [-3.318, -3.121, 12.057], [-5.37, -4.648, 13.466], [-5.351, 1.526, 13.395], [-5.362, -1.557, 13.521], [-7.896, -1.574, 13.53], [-7.918, -4.651, 13.397], [-7.893, 1.526, 13.451], [-6.638, -3.128, 13.414], [-0.011, -0.003, 13.615], [-6.622, -0.005, 13.411], [-9.955, -1.558, 13.386], [-3.323, 1.562, 13.336], [-3.305, -1.558, 13.38], [-10.122, -3.152, 14.609], [-3.18, 0.04, 14.612], [-3.298, -3.114, 14.56], [-8.034, 0.996, 16.673], [-12.021, -0.912, 16.655], [-9.357, 3.439, 16.618], [-13.342, 1.596, 16.629], [-17.316, -0.252, 16.605], [-13.33, -3.076, 16.37], [-10.748, 1.284, 16.831], [-14.6, -0.604, 16.65], [-12.079, 3.792, 16.621], [-9.321, -1.208, 16.844], [-6.087, 1.934, 18.889], [-10.035, 0.04, 19.004], [-13.989, -1.865, 18.903], [-11.398, 2.578, 18.956], [-15.294, 0.616, 18.963], [-8.734, 2.233, 18.92], [-12.685, 0.34, 18.95], [-16.67, -1.521, 18.853], [-14.023, 2.846, 18.952], [-11.358, -2.161, 18.913], [-8.285, 0.85, 21.181], [-12.258, -1.021, 21.181], [-9.609, 3.345, 21.181], [-13.583, 1.474, 21.181], [-17.556, -0.397, 21.181], [-6.96, 3.033, 21.181], [-10.934, 1.162, 21.181], [-14.907, -0.709, 21.181], [-12.258, 3.657, 21.181], [-9.609, -1.332, 21.181], [-6.721, 1.586, 23.397], [-10.695, -0.285, 23.397], [-14.668, -2.156, 23.397], [-12.019, 2.21, 23.397], [-15.993, 0.339, 23.397], [-9.37, 1.898, 23.397], [-13.344, 0.027, 23.397], [-10.695, 4.393, 23.397], [-14.668, 2.522, 23.397], [-12.019, -2.467, 23.397]]}, "run_times": ["search of a film's placings with PET-MAD (94 atoms): 48 s on 16 vCPUs (AMD EPYC).", "r²SCAN+rVV10 relaxation of a slab, 5 runs (40 to 94 atoms): 50 to 559 s each on 16 vCPUs (AMD EPYC, Intel Xeon).", "r²SCAN+rVV10 levels of a slab (94 atoms): 73 s on 16 vCPUs (AMD EPYC)."]}